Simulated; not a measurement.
{"film": "amorphous In–Ga–Zn oxide (In:Ga:Zn = 2:1:3)", "defect": "one H in an oxygen vacancy", "method": "Plane-wave PAW DFT in VASP 6.6.1, with the potentials In_d, Ga_d_GW, Zn, O and H, at 450 eV, in a periodic amorphous cell of about 72 metal atoms, made self-consistent at the one k-point (¼, ¼, ¼). Each run begins with a rough one in PBEsol, which in a charged cell gives a BRMIX warning, as it starts from neutral atoms. Every run is a single point at a structure that r²SCAN relaxed in our DFT code, in a cell that a learned potential had quenched. A defect's structure is a minimum from a search about one site. It needn't be the lowest there, nor its charge the stable one. The cell has one defect for about 100 O, and a uniform background cancels any charge. Its O are matched to the perfect film's by the least movement, which also names any vacant site, and a distance from the defect is from the nearest of that site and its H. r²SCAN and LAK are meta-GGAs, and HSE06 is a screened hybrid. A shift is a core electron's binding energy, as XPS sees it, less its element's mean in the perfect cell. An initial-state shift has no hole, and is that of the depth of r²SCAN's 1s level, for the metals too. A shift with the hole comes from the cost in total energy of taking an electron from one atom's O 1s, In 3d, Ga 2p or Zn 2p shell and out of the cell, while the valence electrons relax, without spin, and the atoms and the other core electrons are held. That cost less the 1s level's depth is set against its mean over eight O, or two atoms of that metal, drawn at random from the perfect cell, and the difference is added to the initial-state shift. A defect's cell is aligned with the perfect one on the levels of the half of the atoms that lie furthest from the defect. The atoms described are any hydroxyl's O, the nearest metal to any H on metal and, where electrons are trapped, the nearby metal or pair of metals whose spheres gain most s electrons in r²SCAN. Beside an H, those must also match the metals that hold the electrons in our DFT code. If that leaves no O or no metal, the most changed one is added, which is that within 4 Å whose 1s level the defect moves most, up or down. In, Ga and Zn count as bonded to O within 2.65, 2.35 and 2.5 Å, and to H within 2.45, 2.2 and 2.25, and H to O within 1.3.", "film's_making": "The film is modelled by 7 cubic, periodic and stoichiometric cells of 162 atoms, with no surface and no hydrogen of their own. A learned potential cooled each from a melt, at 10 K/ps from 1,900 to 700 K, at no pressure. 3 more of this film's cells were dropped for beginning to crystallise. r²SCAN relaxed the cells to zero pressure, though a cube keeps a shear stress of about 1 GPa, and aged them: it put a vacancy (neutral, and +2) or a proton at each O, or a hydride beside each metal atom, relaxed, undid that and relaxed again, and kept any form that was over 0.04 eV lower with no O–O or metal–metal bond. A wider search can still find lower ones. A sputtered or ALD film isn't made so, and its structure may differ.", "known_errors": "An initial-state shift can have the wrong sign beside a defect: in our first 450 or so defects, r²SCAN's hole added 0.4 to 1.0 eV at a hydroxyl, and took 0.3 to 1.0 eV from a metal with trapped electrons, 0.2 ± 0.1 from a hydride's metal and 0.1 ± 0.2 from an O beside a vacancy. Beside a charged defect that was alone, with no free carriers, the shifts would be roughly 0.2 eV higher for each positive charge and lower for each negative one, which can be 100% of them, and that isn't added. The few drawn atoms leave the zero of the shifts with a hole unsure by about 0.04 eV, or 8% of a shift of 0.5 eV. In five defects' cells, a cutoff of 600 eV or four k-points moved r²SCAN's shifts by at most 0.01 eV, or 2% of their mean size. Between gases, such shifts were within about 5% of those of PySCF with all electrons, though each metal had only two or three gases. No larger cell was tried, and no second code has repeated a film.", "lab_check": "Against hydroxyls' measured O 1s shifts in eight crystalline hydroxides and oxyhydroxides, r²SCAN's were 14% (0.16 eV) off on average, mostly too small, which passes our bar of 25%. LAK's and HSE06's were 12% off. In amorphous InGaZnO₄, ZnGa₂O₄ and ZnAl₂O₄, seven separations of O 1s from a metal's line, less the same in that metal's own oxide, were 92% (0.23 eV) off in r²SCAN, which misses that bar, though the sources themselves scatter by 0.1 to 0.3 eV. The shifts of metal–metal bonds in GaSe and InSe had the right sign and were 33% too small, but are too few for a test. No shift at a vacancy or a hydride was checked.", "series": "XPS shifts: single H atoms in oxygen vacancies in amorphous In–Ga–Zn oxide (In:Ga:Zn = 2:1:3)", "cell": {"name": "cell 4, site 117", "atoms_with_no_defect": "In24 Ga12 Zn36 O90", "side_Å": 12.63, "film's_density_g/cm³": 6.06}, "charge": "−1", "hydrogen_is": "H on metal", "metals_about_the_vacant_site_in_the_perfect_film": "In2Zn2", "atoms_within_4_Å_of_the_defect_or_described_below,_by_their_numbers_in_this_cell,_xyz_in_Å": "the vacant site: -1.70 0.82 0.36; H 161: 0.00 0.00 0.00; Zn 65: -1.14 0.92 -1.04; Zn 39: -0.77 -0.89 1.10; In 17: -3.34 0.70 0.95; In 20: -1.00 2.94 1.44; O 88: -0.13 2.61 -0.50; O 77: -2.04 -0.51 2.56; O 117: -1.00 -0.55 -2.39; O 127: -2.70 2.18 2.49; O 96: 0.63 -1.49 2.34; Zn 49: -1.21 -2.19 -1.41; O 129: 0.12 1.52 2.58; O 100: -2.03 -2.21 0.37; O 140: 2.28 -1.95 -0.47; Zn 71: 1.72 2.55 -0.07; O 134: -2.26 1.86 -2.49; Zn 48: 2.18 -1.91 1.41; O 73: -2.25 4.10 0.19; O 128: -4.87 2.10 -0.09; In 4: -3.53 3.24 -1.38; Zn 52: 0.53 -0.10 -3.51; O 106: 1.88 1.04 -2.86; O 133: 3.31 1.37 0.07; In 21: -1.45 0.97 3.95; Zn 40: 1.40 -0.13 3.53; O 125: -4.83 -0.56 2.06; O 156: -0.02 -3.76 -1.15; Zn 70: -0.85 4.32 -1.29", "about_this_form": ["In r²SCAN this form's highest filled level lies over the conduction edge or within 0.3 eV of it, so in a larger cell the band may take its electrons.", "The perfect film here is a lower form of the cell, to which the search for this defect led, though the drawn atoms are the first form's.", "Its H is bonded as at charge +1, and metals nearby trap the two further electrons. Except in Ga-rich films with no In, such forms nearly always lie over their site's form at +1 in HSE06, even with the Fermi level at the conduction edge."], "atoms": [{"line": "O 1s of atom 128", "is": "the most changed O within 4 Å", "neighbours_(and_how_many_O_each_metal_has)": "Zn at 1.94 Å (4 O), In at 2.14 Å (5 O), In at 2.18 Å (6 O), In at 2.32 Å (4 O)", "from_the_defect_Å": 3.45, "in_the_perfect_film": "Zn at 2.02 Å (4 O), In at 2.16 Å (5 O), In at 2.20 Å (5 O), In at 2.23 Å (6 O)", "moved_from_there_Å": 0.24, "initial-state_shift_in_r²SCAN_eV": 0.21, "of_which_the_change_from_the_perfect_film_eV": -0.56, "shift_with_the_hole_eV": {"r²SCAN": 0.0, "LAK": -0.01, "HSE06": -0.02}}, {"line": "Zn 2p of atom 39", "is": "the nearest metal to an H on metal", "neighbours": "O at 1.96, 1.96 and 1.97 Å; H at 1.61 Å; nearest metal Zn at 2.83 Å", "from_the_defect_Å": 1.61, "in_the_perfect_film": "O at 1.92, 1.94, 1.99 and 2.00 Å; nearest metal Zn at 2.91 Å", "moved_from_there_Å": 0.26, "s_electrons_gained_in_r²SCAN": 0.05, "initial-state_shift_in_r²SCAN_eV": 0.22, "of_which_the_change_from_the_perfect_film_eV": 0.32, "shift_with_the_hole_eV": {"r²SCAN": -0.34, "LAK": -0.44, "HSE06": -0.4}}, {"line": "In 3d of atom 17", "is": "a metal with a share of the trapped electrons", "neighbours": "O at 2.23, 2.25, 2.32 and 2.40 Å; nearest metal Zn at 2.98 Å", "from_the_defect_Å": 1.75, "in_the_perfect_film": "O at 2.09, 2.11, 2.13, 2.16 and 2.24 Å; nearest metal Zn at 3.00 Å", "moved_from_there_Å": 0.45, "s_electrons_gained_in_r²SCAN": 0.23, "initial-state_shift_in_r²SCAN_eV": 0.19, "of_which_the_change_from_the_perfect_film_eV": -0.23, "shift_with_the_hole_eV": {"r²SCAN": -0.52, "LAK": -0.48, "HSE06": -0.57}}], "other_atoms_within_4_Å": {"columns": "the atom (and its neighbours), its distance from the defect in Å, its initial-state shift in r²SCAN, and the change in that from the perfect film, in eV", "rows": ["Zn 65 (3 O and 1 H, was 4 O) 1.51 0.48 0.64", "In 20 (5 O, was 6 O) 2.47 0.15 0.26", "O 88 (InZn3) 2.53 0.37 0.00", "O 77 (In3Zn) 2.60 -0.45 -0.07", "O 117 (Zn4) 2.65 -0.25 -0.21", "O 127 (In3Zn) 2.71 0.08 -0.01", "O 96 (InZn3) 2.84 0.20 -0.21", "Zn 49 (4 O) 2.87 -0.17 0.01", "O 129 (In3Zn) 2.96 -0.41 -0.05", "O 100 (Zn3) 3.03 -0.82 -0.16", "O 140 (InGaZn) 3.04 0.02 -0.02", "Zn 71 (4 O) 3.08 0.07 0.00", "O 134 (In2Zn2) 3.08 -0.29 -0.08", "Zn 48 (4 O) 3.22 0.04 -0.02", "O 73 (In2Zn2) 3.32 -0.07 -0.08", "In 4 (6 O) 3.50 -0.29 -0.08", "Zn 52 (4 O) 3.55 -0.39 -0.05", "O 106 (InZn2) 3.57 -0.73 -0.07", "O 133 (InGaZn2) 3.58 0.39 0.05", "In 21 (6 O) 3.60 -0.37 -0.05", "Zn 40 (5 O) 3.80 0.22 0.12", "O 125 (In2Zn2) 3.83 0.57 -0.26", "O 156 (Ga2Zn) 3.94 0.28 0.01", "Zn 70 (4 O) 3.95 0.18 0.04"]}, "initial-state_shifts_in_r²SCAN_of_the_cell's_89_O": {"mean_change_from_the_perfect_film_of_the_15_within_4_Å_eV": -0.11, "greatest_eV": {"here": 0.94, "at_the_same_sites_in_the_perfect_film": 0.94}, "number_over_+0.8_eV": {"here": 1, "at_the_same_sites_in_the_perfect_film": 2}}, "rough_addition_to_the_shifts_beside_the_defect_if_it_were_alone,_with_no_background_or_free_carriers,_as_a_point_charge_in_the_film's_calculated_static_permittivity_eV": -0.18, "mean_seconds_for_one_hole_on_16_vCPUs,_with_the_last_two_starting_from_r²SCAN's_orbitals": {"the start in PBEsol": 197, "r²SCAN": 341, "LAK": 435, "HSE06": 2010}, "run_times": ["r²SCAN ground state, with core levels and field gradients, in VASP, 2 runs (162 atoms): 372 to 825 s each on 16 vCPUs (AMD EPYC).", "single points with a core hole in r²SCAN, then LAK, then HSE06, in VASP, 3 runs (162 atoms): 2,799 to 3,296 s each on 16 vCPUs (AMD EPYC, Intel Xeon).", "LAK ground state, with core levels and field gradients, in VASP (162 atoms): 634 s on 16 vCPUs (AMD EPYC).", "HSE06 ground state, with core levels and field gradients, in VASP (162 atoms): 4,079 s on 16 vCPUs (AMD EPYC)."]}